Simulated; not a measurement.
{"formula": "AgGeSbO5", "space_group": "C2/c", "property": "band gap under pressure", "method": {"name": "r²SCAN, from cells of slightly less and more volume with the shape and atoms relaxed, at 0 K", "program": "dft", "known_error": "In our tests of r²SCAN on nine mostly stiff crystals without moments, the gap's dE/d ln V was on average 1.0 eV from the measured one and its dE/dP 7 meV per GPa, though a soft crystal's error per GPa can be many times that."}, "notes": ["The slopes leave out spin–orbit coupling, which can change them.", "The remaining notes are on the crystal's structure and ground state.", "r²SCAN puts Cu's and Ag's filled d levels too high, so such a compound's gap is typically 0.8 to 1.5 eV too narrow, and can close."], "caution": "Some of these results are doubtful; see the notes after them.", "structure": {"cell": {"a": 6.84, "b": 8.999, "c": 7.301, "beta": 115.1}, "sites": [["Ag", "4e", 0, 0.3361, 0.25], ["Ge", "4e", 0, 0.6876, 0.25], ["Sb", "4a", 0, 0, 0], ["O", "4e", 0, 0.0754, 0.25], ["O", "8f", 0.1061, 0.2003, 0.6164], ["O", "8f", 0.1964, 0.4319, 0.9195]], "relaxed_in": "r²SCAN", "starting_structure": "a calculated one from the Alexandria database"}, "values": {"gap_slope_with_pressure_meV_per_GPa": 26.5, "gap_slope_with_log_volume_eV": -2.91, "least_direct_gap_slope_with_log_volume_eV": null, "hydrostatic_bulk_modulus_GPa": 110}, "ground_state": {"method": "r²SCAN", "program": "dft", "energy_above_hull_meV_per_atom": 17, "band_gap_eV": 0.89, "band_gap_with_spin_orbit_eV": 0.84, "magnetic_order": "none"}, "notes_on_the_results": {"notes": ["With 2% less and more volume (steps of 0.02 in ln V), and the shape and atoms relaxed, the pressure changes by +2.29 and −2.11 GPa, which is a bulk modulus of 110 GPa. Each 1% of volume changes a by 0.66%, b by 0.15% and c by 0.37%, and the angles too.", "The r²SCAN gap changes by +54 meV when squeezed and by −62 meV when stretched, so dE/d ln V is −2.91 eV and dE/dP is 26.5 meV per GPa.", "The least direct gap changes by +15 meV when squeezed and by −23 meV when stretched. Those make no single slope. The squeezed side alone gives a dE/d ln V of −0.73 eV and the stretched side −1.14, and neither counts as a result."]}, "run_times": {"this_property": ["r²SCAN relaxation in a fixed cell, 7 runs (16 atoms, 192 k-points): from 9 s (2 steps) to 27 s (5 steps) on 16 vCPUs (AMD EPYC), summing to 2.1 min.", "r²SCAN single point with band energies, 3 runs (16 atoms, 120 k-points, bands at 58 k-points): 7 to 9 s each on 16 vCPUs (AMD EPYC), summing to 25 s.", "Together these used 41 vCPU-minutes."]}}